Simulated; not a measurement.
{"formula": "TaCoGa", "space_group": "P-62m", "property": "magnetic moments under pressure", "method": {"name": "r²SCAN, from cells of slightly less and more volume with the shape and atoms relaxed, at 0 K", "program": "dft", "known_error": "In our tests of r²SCAN on three strongly magnetic metals, the net moment's fall with pressure was within 12% of the measured one in two of them, but three times too small in YFe₂, and in 29 crystals whose d ln m/d ln V was 1 or more, another meta-GGA found no magnetic order in half, and typically differed by a factor of two in the rest."}, "notes": ["The values leave out spin–orbit coupling.", "The remaining notes are on the crystal's structure and ground state.", "r²SCAN puts the magnetic metals Cr, Fe and Co too low in energy beside many of their compounds, so one that has been made can seem unstable, most of all where that element is among its competing phases.", "r²SCAN can give a metal moments that are too large, or that the real one lacks, and can choose the wrong order."], "values": {"log_moment_slope_with_log_volume": 1.06, "hydrostatic_bulk_modulus_GPa": 206}, "structure": {"cell": {"a": 6.917, "c": 3.039}, "sites": [["Ta", "3f", 0.3852, 0, 0], ["Co", "1a", 0, 0, 0], ["Co", "2d", "1/3", "2/3", 0.5], ["Ga", "3g", 0.724, 0, 0.5]], "relaxed_in": "r²SCAN", "starting_structure": "a calculated one from the Alexandria database"}, "ground_state": {"method": "r²SCAN", "program": "dft", "energy_above_hull_meV_per_atom": 54, "magnetic_order": "ferromagnetic"}, "notes_on_the_results": {"notes": ["With 2% less and more volume (steps of 0.02 in ln V), and the shape and atoms relaxed, in the same magnetic order, the pressure changes by +4.30 and −3.93 GPa, which is a bulk modulus of 206 GPa. Each 1% of volume changes a by 0.32% and c by 0.36%.", "The integral of the spin density's size, which is 0.44 μB per atom, changes by −2.06% when squeezed and by +2.19% when stretched, so d ln m/d ln V is 1.06. The net moment changes by −0.003 and +0.002 μB per formula unit.", "The remaining notes are on the crystal's structure and ground state.", "Spin–orbit coupling takes the ground state's density of states at the Fermi level from 0.07 to 0.10 per eV per atom."]}, "run_times": {"this_property": ["r²SCAN relaxation in a fixed cell, 5 runs (9 atoms, 784 k-points, spin-polarised): from 16 s (1 step) to 33 s (2 steps) on 16 vCPUs, summing to 2.1 min."]}}